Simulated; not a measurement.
{"formula": "TeSe2", "space_group": "C2", "property": "pair of antisites", "of": {"defect": "Se and Te on each other's sites", "charge": 0}, "method": {"name": "r²SCAN+rVV10 supercell, relaxed in a fixed cell", "program": "dft", "known_error": "It wasn't checked against measurement; in our tests larger cells changed it by up to 0.52 eV, and may change it by more where the two atoms aren't neighbours or leave their sites."}, "notes": ["Two nearby atoms of unlike elements, from among Se and Te, were exchanged in a supercell of 60 atoms that repeats every 12.5 Å, and all atoms were relaxed in the fixed cell.", "Only the neutral defect was calculated, though in a crystal with a gap a charged one may cost less.", "The values leave out spin–orbit coupling.", "The remaining notes are on the crystal's structure and ground state.", "Without spin–orbit coupling, a narrow gap in r²SCAN+rVV10 of a compound of Sb, Te, Hg or Tl can be too wide as well as too narrow."], "caution": "Some of these results are doubtful; see the notes after them.", "values": {"energy_to_exchange_two_nearby_atoms_eV": 0.06}, "structure": {"cell": {"a": 7.6, "b": 4.257, "c": 5.345, "beta": 91.11}, "sites": [["Te", "2a", 0, 0, 0], ["Se", "4c", 0.1157, 0.6172, 0.6599]], "relaxed_in": "r²SCAN+rVV10", "starting_structure": "a calculated one from the Materials Project"}, "ground_state": {"method": "r²SCAN+rVV10", "program": "dft", "energy_above_hull_meV_per_atom": 0, "magnetic_order": "none"}, "notes_on_the_results": {"notes": ["The pair is Se–Te (2.61 Å), whose exchange takes 0.06 eV.", "The mean distance to the atoms that were nearest to each site goes from 2.52 to 2.62 Å with Te on Se's site (2 Se) and from 2.61 to 2.50 Å with Se on Te's site (1 Te and 1 Se, which end at 2.40 to 2.60 Å).", "The crystal's gap in r²SCAN+rVV10 is 0.76 eV, and the swap leaves no level deep in it, and no free electrons or holes.", "A learned potential (PET-OMat) gave DFT its first guess, and found no other low minimum by pushing the atoms around this pair, leaving aside any in which it goes back. The relaxation kept any symmetry that the pair has, which may be all that stops its atoms from going back."]}, "run_times": {"this_property": ["The learned potential PET-OMat, relaxations of a supercell with an antisite pair (60 atoms, 1 defect position): 24 s on 16 vCPUs (Intel Xeon).", "r²SCAN+rVV10 relaxation in a fixed cell, 2 runs (60 atoms, 5 k-points, 4 steps): 55 to 60 s each on 16 vCPUs (Intel Xeon).", "r²SCAN+rVV10 single point, 3 runs (60 atoms): from 53 s (12 k-points) to 99 s (5 k-points, spin-polarised) on 16 vCPUs (Intel Xeon), summing to 4.1 min.", "r²SCAN+rVV10 single point, 2 runs (3 atoms): 4 s (100 k-points) and 10 s (240 k-points) on 4 vCPUs (Intel Xeon).", "Together these used 1.7 vCPU-hours.", "Its runs, timed or not, include those on the perfect crystal."]}}